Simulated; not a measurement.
{"property": "capture of carriers at a defect's level", "host": "wurtzite ZnO", "formula": "ZnO", "space_group": "P6_3mc", "defect": "Li on a site of Zn next to S on a site of O", "symbol": "Li_Zn–S_O", "level": "(+3/+2)", "series": ["Capture at the levels of Li_Zn–S_O in wurtzite ZnO", "Capture at the (+3/+2) level of Li_Zn in wurtzite ZnO, alone and with a neighbouring defect", "Capture at the (+3/+2) level of S_O in wurtzite ZnO, alone and with a neighbouring defect"], "method": "Every value is calculated by DFT, and not measured, in our plane-wave PAW DFT code. Each is under its method's name: the screened hybrid HSE06; DD-r²SCAN, which is r²SCAN with a share of 1/ε∞ = 0.229 of unscreened exact exchange; the middle-range hybrid HISS; or plain r²SCAN, whose gap is too narrow. The cell has 140 sites, on r²SCAN's lattice, with one mean-value k-point and smooth cutoffs centred on 510 eV (HSE06 and HISS) and 540 eV (DD-r²SCAN and r²SCAN). Each charge's start came from a search of many sites, shapes and spins in r²SCAN and HSE06, on an earlier build. HSE06 relaxed those starts. To find two states that a downhill path joins, one charge's structure is then given the other charge and relaxed. Each method relaxed both states at those spins, and followed each along the line through the minima, with closed shells kept unpolarised. Lower electronic states were searched for at both minima's structures, and not at the other points. The points take a looser SCF tolerance than the default, which moved a test's energy by under 0.2 meV. Where the carrier leaves its orbital on the defect, the difference of the two curves is extended as a straight line. Levels have Kumagai and Oba's correction (Phys. Rev. B 89, 195205), and count from that method's own band edges. The ions beyond the cell are added, as a second vibration that a point charge displaces, to the relaxation energies, Huang–Rhys factors, light, barriers and cross-sections. Cross-sections follow Alkauskas, Yan and Van de Walle (Phys. Rev. B 90, 075202), on each method's anharmonic curves. All take HSE06's electron–phonon coupling with the bands within 26 meV of the edge, uncorrected for the cell's charge, and a point charge's Sommerfeld factor at HSE06's harmonic mean mass. That analysis is by our own code. There is no spin–orbit coupling, dispersion term, vibrational entropy or narrowing of the gap by vibrations.", "lab_check": {"result": "This kind missed most of the marks that were set before it was compared with measurements. Only its levels passed. The figures are HSE06's, mostly for Si, Ge and GaN, and no gate oxide or silicon nitride was checked.", "levels": "Passed in HSE06 and DD-r²SCAN, and missed in the other two. 55 of 57 were found, and missed by 0.13 eV on average (10% of the gap), and by up to 0.67. DD-r²SCAN's missed by 0.13, HISS's by 0.18 and r²SCAN's by 0.28. Differences within a host missed by 0.14 eV, which is 90% of their mean size, though those over 0.2 eV had the right sign in 93% of pairs. The only three in oxides (Ga₂O₃ and ZnO) were all about 0.4 eV too shallow (34 to 71% of their depth). HSE06's gaps of GaN and AlN are 8% too narrow, and the other hybrids' 5 to 16% too wide. Oxides' gaps may be further off.", "relaxation_energies": "Missed. 20 were too large by 0.17 eV on average (53% of the measured mean), as an offset and not a factor, and the other hybrids' were larger still. In GaN about 0.07 eV of that comes from how the measured ones are defined. Changes within a host were good to 28%, and those over 0.1 eV had the right sign in 96% of pairs. Ten phonon energies were 37% too low, largely as they leave out the ions beyond the cell.", "light": "Missed. All 16 energies were too low, by 0.45 eV on average (17%; DD-r²SCAN's missed by 12% and HISS's by 11%) and by up to 1.3 in ZnO, though changes over 0.2 eV within a host all had the right sign. Ten widths in GaN were within 11% on average, but their order was unreliable.", "cross_sections": "Missed badly. 30 of 44 got a value. The 16 that release under three times their relaxation energy were off by a median factor of 10, and by up to 10⁵. The other 14 were off by a median factor of about 6,000, and by up to 10¹⁰ or more, nearly all too low, as were all 7 at attractive centres.", "barriers": "Missed. The cross-sections' own had a value for only 11, which missed by 0.02 eV on average, or as much as their size. Of the 16 classical barriers on the curves, 8 were under 0.1 eV, and the rest were 0.12 to 2.3 eV. So a high barrier or a small cross-section here doesn't show that the real capture is slow."}, "known_error": "A random sample, of 69 levels of 25 defects, was repeated in HSE06 in a cell about twice as large, at one k-point. In gaps over 2 eV the levels moved by 0.3% of the gap on average, the relaxation energies by 1.5% of their mean and the barriers by 5% of theirs. In narrower gaps those were 1.3%, 7% and 27%, the last mostly in a few cases. Cross-sections typically moved under twofold, but at worst by over 10⁵ (in Ge). By the later, fuller set of those repeats, about one in nine distances between the minima, and one in seven Huang–Rhys factors, moved by 10% or more. Searching 26 crossings in all coordinates changed their barriers by about 20% of their mean, and lowered 5 by over 0.1 eV. In a small cell, VASP's HSE06 repeated 172 sums of the two relaxation energies to 0.3% of their mean in the wider gaps, and to 0.5% in the narrower. In one more it ended in another electronic state, and was 55% higher. A barrier that rests on an extended curve is rough. Searching 61 defects again, with three times the random moves, found a lower state at 7 of their 183 stable charges (4%).", "definitions": "Q is the mass-weighted distance along the straight line from the higher charge's minimum (x = 0) to the lower's (x = 1). A charge's relaxation energy is its energy at the other's structure above its own minimum. Its phonon energy is from the cell's curvature along Q about that minimum, and its Huang–Rhys factor counts the phonons in its relaxation. A barrier on the curves is the least classical energy at which the two states meet, with the carrier at its band's edge. Tunnelling or a crossing off the line can make a real activation energy far lower, and a repulsive centre's field adds to it. Marcus's is (released − λ)²/4λ, for the mean relaxation energy λ, where the two are within twofold. A capture is inverted if it releases more than the final charge's relaxation energy. Light's energies are vertical ones, between the level and that band's edge. They're given where they lie in the gap and both charges keep the carrier on the defect, and don't show that it glows. A width is at half height, for a Gaussian. It takes one vibration along the line for all those in the cell, and so is narrower than they would give wherever soft and stiff ones both take part. A cross-section is for direct capture by many phonons alone, into one final structure, and is the coefficient over √(3kT/m), with the density-of-states mass. It leaves out capture through excited or hydrogen-like states, other vibrations, Auger capture and light, so a real one can be far larger. The carrier is taken to be in its band, though many oxides trap holes by themselves. A host's atom between the sites, with an empty site beside it, has sometimes just swung aside by about 1 Å, with its bonds whole. A small v is a vacancy.", "notes_with_values_in_HSE06_unless_they_name_another_method": ["Some of these results are doubtful; see the notes after them."], "band_gap_eV": {"HSE06": 2.54, "DD-r²SCAN": 3.35, "HISS": 3.46, "r²SCAN": 1.26}, "level_above_valence_band_eV": {"HSE06": 1.13, "DD-r²SCAN": 1.43, "HISS": 1.57}, "distance_between_the_minima_u½Å": {"HSE06": 7.8, "DD-r²SCAN": 7.96, "HISS": 7.78}, "longest_move_of_an_atom_Å": {"HSE06": 0.88, "DD-r²SCAN": 0.9, "HISS": 0.89}, "part_of_each_relaxation_energy_from_ions_beyond_the_cell_eV": 0.21, "states": [{"charge": 3, "net_spin_μB": 0, "structure_in_HSE06": "One Li lies between the sites, with 4 O at 1.82 to 2.04 Å, 1 S at 2.29 Å and 1 Zn at 2.43 Å. One S lies between the sites, with 2 O at 1.63 Å and 1 Li at 2.29 Å. A 4-fold site of O is empty, 3.26 Å from the Li and 1.12 Å from the S. A 4-fold site of Zn is empty, 1.30 Å from the Li and 1.00 Å from the S. The two empty sites are 1.98 Å apart. Those two atoms are 2.29 Å apart. Of the host's other atoms, these have drawn apart: Zn–O from 1.98 to 3.18 Å and Zn–O from 1.98 to 3.19 Å.", "relaxation_is_a_rough_one_from_an_extended_curve_in": "HSE06 and DD-r²SCAN", "relaxation_energy_eV": {"HSE06": 2.47, "DD-r²SCAN": 2.62, "HISS": 2.98}, "phonon_energy_meV": {"HSE06": 66, "DD-r²SCAN": 66, "HISS": 71}, "Huang_Rhys_factor": {"HSE06": 37.0, "DD-r²SCAN": 39.0, "HISS": 42.0}}, {"charge": 2, "net_spin_μB": 1, "structure_in_HSE06": "One Li lies between the sites, with 4 O at 1.85 to 2.17 Å, 1 S at 2.45 Å and 2 Zn at 2.55 Å. One S lies 0.74 Å from a 4-fold site of O, with 1 O at 1.58 Å, 1 Zn at 2.32 Å and 1 Li at 2.45 Å. A 4-fold site of Zn is empty, 1.03 Å from the Li and 1.42 Å from the S. Those two atoms are 2.45 Å apart. Of the host's other atoms, these have drawn apart: Zn–O from 1.98 to 3.24 Å.", "relaxation_is_a_rough_one_from_an_extended_curve_in": "HSE06, DD-r²SCAN and HISS", "relaxation_energy_eV": {"HSE06": 2.44, "DD-r²SCAN": 2.71, "HISS": 2.9}, "phonon_energy_meV": {"HSE06": 37, "DD-r²SCAN": 38, "HISS": 39}, "Huang_Rhys_factor": {"HSE06": 64.0, "DD-r²SCAN": 69.0, "HISS": 72.0}}], "electron_capture": {"reaction": "Li_Zn–S_O(+3) + e⁻ → Li_Zn–S_O(+2)", "centre": "attractive", "energy_released_eV": {"HSE06": 1.41, "DD-r²SCAN": 1.92, "HISS": 1.89}, "barrier_rests_on_an_extended_curve_in": "HSE06, DD-r²SCAN and HISS", "barrier_on_the_curves_eV": {"HISS": "0.1 to 0.2, by where the extension begins"}, "Marcus's_barrier_eV": {"HSE06": 0.11, "DD-r²SCAN": 0.05, "HISS": 0.09}, "no_cross_section": "No usable electron–phonon coupling was obtained."}, "hole_capture": {"reaction": "Li_Zn–S_O(+2) + h⁺ → Li_Zn–S_O(+3)", "centre": "repulsive", "energy_released_eV": {"HSE06": 1.13, "DD-r²SCAN": 1.43, "HISS": 1.57}, "Marcus's_barrier_eV": {"HSE06": 0.18, "DD-r²SCAN": 0.14, "HISS": 0.16}, "no_cross_section": "No usable electron–phonon coupling was obtained."}, "agreement_between_methods": {"the_level_lies": {"in the gap's lower half": "HSE06, DD-r²SCAN and HISS"}, "the_lower_barrier_on_the_curves_is": {"the electron's": "HSE06 and DD-r²SCAN"}, "the_electron's_capture_is": {"not inverted": "HSE06, DD-r²SCAN and HISS"}, "the_hole's_capture_is": {"not inverted": "HSE06, DD-r²SCAN and HISS"}, "range_of_λ_among_the_hybrids_as_percent_of_its_mean": 18}, "atoms_in_HSE06": {"orbital_that_takes_the_carrier": "By Löwdin's projections at x = 0.5 and one k-point, which can make like atoms differ, it has 44% on S1 (mostly p), 26% on O1 (mostly p) and 10% on O2 (mostly p), and 2% on the half of the atoms that is furthest from the defect.", "bonds_and_near_distances_that_change_most_Å_from_+3_to_+2": ["O1–S1 1.627 → 3.055", "Zn5–O1 3.192 → 1.951", "Zn3–S1 2.785 → 2.316", "Zn6–O1 2.206 → 1.927", "O4–Li1 1.910 → 2.173", "Zn5–Li1 2.808 → 2.551"], "columns": "atom | place at x = 0, in Å from the defect's middle | move to x = 1, in Å | moments at x = 0 and 1, in μB | Bader charges likewise", "nearest_atoms": ["Li1 | 0.24 -0.14 -1.68 | -0.21 -0.17 0.28 | 0.00 0.01 | 0.88 0.88", "S1 | -0.30 0.18 0.52 | 0.33 0.22 0.42 | 0.00 0.55 | 1.07 0.48", "O1 | -1.27 -0.68 -0.46 | -0.39 -0.34 -0.72 | 0.00 0.01 | -1.29 -1.34", "O2 | -0.05 1.46 -0.45 | 0.07 -0.13 0.11 | 0.00 0.21 | -1.29 -1.24", "O3 | 1.77 -1.03 -1.28 | -0.06 0.01 0.10 | 0.00 0.01 | -1.34 -1.34", "O4 | 0.08 -0.05 -3.58 | -0.05 -0.04 0.02 | 0.00 0.00 | -1.34 -1.33", "Zn1 | 1.88 -1.10 2.21 | 0.07 -0.04 0.04 | 0.00 0.03 | 1.27 1.26", "Zn2 | -1.95 -1.08 2.35 | 0.06 -0.05 -0.11 | 0.00 0.03 | 1.27 1.26", "Zn3 | -0.06 2.24 2.37 | 0.09 -0.05 0.03 | 0.00 0.01 | 1.27 1.23", "Zn4 | 1.87 -1.08 -3.21 | -0.10 0.05 0.09 | 0.00 0.00 | 1.29 1.30", "Zn5 | -1.62 -0.97 -3.62 | -0.10 -0.06 0.49 | 0.00 0.00 | 1.28 1.30", "Zn6 | -1.52 -2.87 -0.34 | -0.07 0.06 -0.15 | 0.00 0.00 | 1.33 1.31"]}, "curves_in_HSE06": {"columns": "x | Q in u½Å | the cell's energy in eV above its own minimum, of Li_Zn–S_O(+3) | of Li_Zn–S_O(+2). Brackets mark a point that the curve leaves out, as one charge's electrons are changing their state there or before it, and a dash one that wasn't obtained.", "points": ["-0.24 | -1.84 | 2.671 | (3.931)", "-0.19 | -1.47 | 1.452 | (2.712)", "-0.13 | -1.05 | 0.625 | (1.885)", "-0.10 | -0.78 | 0.315 | (1.574)", "0.00 | 0.00 | 0.000 | (1.254)", "0.12 | 0.97 | 0.256 | (1.436)", "0.25 | 1.95 | 0.754 | 1.234", "0.38 | 2.92 | 1.273 | 0.912", "0.50 | 3.90 | 1.717 | 0.670", "0.62 | 4.87 | 2.038 | 0.483", "0.75 | 5.85 | 2.180 | 0.304", "0.88 | 6.82 | 2.192 | 0.109", "1.00 | 7.80 | (2.216) | 0.000", "1.15 | 9.01 | (2.576) | 0.293", "1.21 | 9.47 | (2.923) | 0.631", "1.30 | 10.12 | (3.756) | 1.458", "1.37 | 10.69 | (4.972) | 2.674"]}, "host_crystal": {"primitive_cell_Å": ["3.2354 0.0000 0.0000", "-1.6177 2.8020 0.0000", "0.0000 0.0000 5.2115"], "supercell_matrix": [[2, 4, -1], [1, -3, -1], [-4, -3, -1]], "nearest_image_Å": 12.4, "means_over_directions_in_r²SCAN": {"optical_permittivity": 4.36, "static_permittivity": 9.08, "mean_longitudinal_optical_phonon_meV": 70}, "masses_of_one_band_and_valley_in_HSE06": {"electron": {"density_of_states": 0.25, "harmonic_mean": 0.25}, "hole": {"density_of_states": 1.7, "harmonic_mean": 0.7}}}, "notes_on_the_results": {"notes_with_values_in_HSE06_unless_they_name_another_method": ["In Li_Zn–S_O(+3), Li has left its site.", "At the other charge's structure Li_Zn–S_O(+3) has a lower electronic state than the one whose values are given: by 0.55 eV in HISS (net spin 2 μB).", "In Li_Zn–S_O(+2), Li has left its site.", "Li_Zn–S_O(+2) is never the lowest charge (a negative U), by at least 0.54 eV: +3 and +1 are equal at 0.60 eV from the valence band's edge.", "When the lowest Li_Zn–S_O(+3) was given an electron, a carrier stayed spread over the cell as it relaxed.", "In HSE06, DD-r²SCAN and HISS an atom moves by over 0.6 Å, so one straight vibration describes the change only roughly.", "In DD-r²SCAN the charge correction of Li_Zn–S_O(+3) is large or fits poorly, so the level is less sure.", "In r²SCAN a carrier spread over the cell on relaxing, so there are no values."]}, "run_times": ["HSE06 relaxation and search for lower electronic states in our DFT code, 4 runs (140 atoms): 19 to 49 s each on one H100.", "HSE06 in our DFT code: both charges' relaxations, the points of both curves, and the searches for lower electronic states (140 atoms): 290 s on one H100.", "HSE06 relaxation of the perfect supercell, and band edges in the primitive cell, in our DFT code (140 atoms): 13 s on one H200.", "DD-r²SCAN in our DFT code: both charges' relaxations, the points of both curves, and the searches for lower electronic states (140 atoms): 354 s on one H100.", "DD-r²SCAN relaxation of the perfect supercell, and band edges in the primitive cell, in our DFT code (140 atoms): 17 s on one H200.", "HISS in our DFT code: both charges' relaxations, the points of both curves, and the searches for lower electronic states (140 atoms): 349 s on one H100.", "HISS relaxation of the perfect supercell, and band edges in the primitive cell, in our DFT code (140 atoms): 26 s on one H200.", "r²SCAN in our DFT code: both charges' relaxations, the points of both curves, and the searches for lower electronic states (140 atoms): 1,080 s on 32 vCPUs (AMD EPYC 9755).", "r²SCAN relaxation of the perfect supercell, and band edges in the primitive cell, in our DFT code (140 atoms): 12 s on 32 vCPUs (AMD EPYC)."]}